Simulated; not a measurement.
{"formula": "La2Ir2Al", "space_group": "Immm", "property": "Bader charges", "method": {"name": "r²SCAN, with Bader's analysis of the density", "program": "our DFT code", "known_error": "In our tests on over 100 crystals, our DFT code's and VASP's mean charges of an element differed by 0.01 e in the median, and by about 0.3 e at most, in perchlorates, where our DFT code's match a calculation with all the electrons."}, "notes": ["A Bader charge is not an oxidation state: in a salt it's usually smaller, and in an alloy it also counts how the atoms share the space.", "Our own script averages the atoms' charges, and gives any maximum of the density on a bond between two like atoms of a non-metal or metalloid to those atoms.", "Electrons between the atoms, as in an electride, count as an atom's unless the density has a maximum there.", "The values leave out spin–orbit coupling."], "values": {"mean_charges_e": {"La": 1.4, "Ir": -2.11, "Al": 1.42}, "mean_basin_volumes_Å3": {"La": 21.7, "Ir": 28.7, "Al": 11.1}}, "structure": {"cell": {"a": 4.199, "b": 5.948, "c": 8.961}, "sites": [["La", "4i", 0, 0, 0.305], ["Ir", "4g", 0, 0.2495, 0], ["Al", "2b", 0, 0.5, 0.5]], "relaxed_in": "r²SCAN", "starting_structure": "a calculated one from the Alexandria database"}, "ground_state": {"method": "r²SCAN", "program": "our DFT code", "energy_above_hull_meV_per_atom": 33, "magnetic_order": "none"}, "notes_on_the_results": {"notes": ["The remaining notes are on the crystal's structure and ground state.", "The crystal lies 33 meV per atom above another structure of this formula, one from Alexandria in space group C2/c."]}, "run_times": {"this_property": ["Our DFT code, r²SCAN single point with Bader charges (5 atoms, 864 k-points): 24 s on 4 vCPUs (Intel Xeon)."]}}